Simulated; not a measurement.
{"formula": "ZrNiAl", "space_group": "Pnma", "property": "optical response and colour of a metal", "method": {"name": "r²SCAN", "program": "dft", "known_error": "In our tests on 21 metals, its reflectance near 633 nm missed the measured one by 4 percentage points in the median, but by 19 to 28 in copper, TiN and AuAl₂, and in an earlier test by 38 in VN."}, "notes": ["The spectrum is that of independent particles, without local fields or spin–orbit coupling. The free electrons' damping isn't calculated, but taken as 0.1 eV. The transitions between bands are smeared by 0.1 eV, and their lifetimes, which would smooth peaks and dips, are left out.", "A reflectance is a flat surface's at normal incidence, and the colour is that of its mirror reflection in daylight. They and ε are means over polarisations. The film is free-standing and has that mean ε, and the sunlight is AM1.5G. The sphere is far smaller than the wavelength, and a value for a range is a mean over photon energy. The dip is the lowest clear local minimum from 390 to 750 nm, and its place is only rough.", "The lowest plasmon is taken as the first energy at which ε₁ rises through zero with an ε₂ under 2, or under 5 if that zero is sharp. The strongest peak of energy loss can lie far higher. Over 8 eV ε₁ often grazes zero, so the plasmon can be many eV wide, and another zero could have counted. Its energy hasn't been tested against measurement."], "values": {"unscreened_plasma_energy_of_free_electrons_eV": 3.48, "least_unscreened_plasma_energy_over_polarisations_eV": 2.75, "polarisation_of_plasmon_and_onset": "along b", "lowest_plasmon_eV": 16.31, "interband_onset_eV": null, "reflectance_percent": {"450 nm": 46, "550 nm": 50, "633 nm": 50, "650 nm": 52}, "permittivity_at_633_nm": {"ε1": -2.0, "ε2": 16}, "dip_in_reflectance": {"wavelength_nm": 480, "reflectance_percent": 45}, "interband_ε2": {"0.5 eV": 62, "0.75 eV": 52, "1 eV": 45, "1.25 eV": 29, "1.5 eV": 24, "2 eV": 16, "3 eV": 14, "5 eV": 8.7}, "plasmonic_quality_−ε1/ε2_at_633_nm": 0.12, "colour_CIELAB": {"L*": 75, "a*": 0, "b*": 3, "C*": 3}, "sunlight_absorbed_by_an_opaque_piece_percent": 42, "daylight_through_a_10_nm_film_percent": 29, "width_of_hyperbolic_range_eV": 0.0, "absorption_of_a_small_sphere_in_water_um2_per_um3": {"400 to 700 nm": 17, "700 to 1350 nm": 5.7}, "mean_interband_ε2_from_800_to_2500_nm": 41}, "structure": {"cell": {"a": 6.542, "b": 3.993, "c": 7.311}, "sites": [["Zr", "4c", 0.0178, 0.25, 0.18], ["Ni", "4c", 0.2663, 0.25, 0.8925], ["Al", "4c", 0.1486, 0.25, 0.5671]], "relaxed_in": "r²SCAN", "starting_structure": "a calculated one from the Alexandria database"}, "ground_state": {"method": "r²SCAN", "program": "dft", "energy_above_hull_meV_per_atom": 48, "magnetic_order": "none"}, "notes_on_the_results": {"notes": ["The free electrons' plasma energy is 3.48 eV (2.8 along a, 4.5 along b and 2.7 along c). The plasmon is given for light polarised along b, where the crystal conducts best. That polarisation's ε₁ first rises through zero at 1.89 eV, but with an ε₂ of 11 that is too damped to count as a plasmon. The lowest zero that is sharp, or has little loss, is the plasmon at 16.31 eV.", "For light polarised along b, the ε₂ of the transitions between bands is already over 1 at 0.3 eV, the lowest energy that is looked at, so no onset is given. A clear window, in which it stays under 1 just above the plasmon, is looked for only where the plasmon lies under 5 eV.", "At 633 nm, by axis, ε is −1.5 + 11i along a, 1.3 + 11i along b and −6.0 + 28i along c. Depending on the polarisation, it reflects 46% along a, 41% along b and 63% along c, a contrast of 22 points.", "The absorption of a small sphere of it in water has no strong, clear peak between 0.5 and 5 eV, but rises to 54 μm² per μm³ by 5 eV. The sphere's plasmon needs ε₁ near −3.5 and a small ε₂.", "From 1.90 eV to 3.70 eV, ε₁ is negative for one polarisation and positive for another, and that is the widest of several such stretches. But to count as hyperbolic it has to be larger in size than ε₂ in both, and no such range is 0.05 eV wide. Within that stretch it comes nearest at 2.12 eV, where ε is 1.2 + 12i along a, 4.1 + 12i along b and −7.9 + 22i along c.", "The remaining notes are on the crystal's structure and ground state.", "The crystal lies 48 meV per atom above another structure of this formula, one from the Materials Project in space group P-62m."]}, "run_times": {"this_property": ["r²SCAN single point with independent-particle optics (12 atoms, 320 k-points, 160-point k-mesh for the optics, 166 bands, k·p interpolation between the k-points): 2.3 min on 4 vCPUs (Intel Xeon)."]}}